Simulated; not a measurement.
{"formula": "Cs3LaBr6", "space_group": "C2/c", "property": "refractive index and optical absorption", "method": {"name": "r²SCAN+rVV10 by independent particles, moved to HSE06's gap, without excitons, local fields, phonons or spin–orbit coupling", "program": "dft", "known_error": "In our tests on 54 crystals with direct gaps over 1.2 eV, it missed the refractive index measured below the gap by 3% on average, while Abbe numbers were about a quarter too high, and absorption near the edge was often only half the measured."}, "notes": ["r²SCAN+rVV10 misplaces the f levels of La, so the transitions from or to them are unreliable.", "The onsets rest on HSE06's gap, which is too narrow in such halides, and leave out excitons, which lower a real edge and so take back part of that error. In our tests on five, that gap lay from 1.5 eV under the measured edge of absorption to 0.3 above it.", "The remaining notes are on the crystal's structure and ground state.", "The gap of a halide in r²SCAN+rVV10 is typically 25 to 35% too narrow, by our tests."], "caution": "Some of these results are doubtful; see the notes after them.", "structure": {"cell": {"a": 28.416, "b": 8.59, "c": 13.624, "beta": 98.93}, "sites": [["Cs", "8f", 0.049, 0.2054, 0.9221], ["Cs", "8f", 0.1565, 0.1835, 0.6449], ["Cs", "8f", 0.159, 0.3238, 0.2961], ["La", "4c", 0.25, 0.25, 0], ["La", "4e", 0, 0.2985, 0.25], ["Br", "8f", 0.058, 0.2597, 0.4433], ["Br", "8f", 0.0606, 0.0561, 0.1798], ["Br", "8f", 0.0599, 0.444, 0.6991], ["Br", "8f", 0.1725, 0.038, 0.9171], ["Br", "8f", 0.17, 0.4511, 0.0308], ["Br", "8f", 0.2495, 0.1085, 0.197]], "relaxed_in": "r²SCAN+rVV10", "starting_structure": "a calculated one from the Materials Project"}, "values": {"refractive_index_at_long_wavelengths": 1.72, "electronic_permittivity": 2.96, "refractive_index_at_589_nm": 1.75, "refractive_index_at_589_nm_by_polarisation": {"at 14° from c": 1.74, "along b": 1.75, "at 23° from a": 1.76}, "birefringence_at_long_wavelengths": 0.013, "birefringence_at_589_nm": 0.015, "abbe_number": 35, "onset_of_direct_absorption_at_1_per_μm_eV": 5.51, "onset_above_band_gap_eV": 0.15, "onset_of_direct_absorption_at_10_per_μm_eV": 5.75, "direct_absorption_at_589_nm_per_μm": 0, "efficiency_of_an_ideal_solar_cell_0.5_μm_thick_by_direct_absorption_percent": 0.0}, "ground_state": {"method": "r²SCAN+rVV10", "program": "dft", "energy_above_hull_meV_per_atom": 16, "magnetic_order": "none"}, "notes_on_the_results": {"notes": ["Every transition is moved up by 0.96 eV, which makes the least direct gap 5.36 eV, as in HSE06. That is also its band gap.", "The transition across r²SCAN+rVV10's least direct gap, at Γ, is forbidden or nearly so: its Kane energy 2|p|²/m is under 0.01 eV. The first transition at that point whose mean Kane energy is 1 eV or more lies 0.66 eV higher.", "The polarisations' onsets lie close together: their spread, from where one reaches 1 per μm to where all do, is 0.04 eV.", "Up to 12 eV, the mean ε₂, smoothed by 0.1 eV, has peaks of 3.4 at 6.7 eV and 4.5 at 8.6 eV.", "Spin–orbit coupling, which is left out, narrows the least direct gap by 0.06 eV, and may move the onsets by as much.", "The remaining notes are on the crystal's structure and ground state.", "Another structure of this formula, one built by analogy with a form of Cs₃LaI₆, in space group P4_2/m, lies 5 meV per atom below the crystal."]}, "run_times": {"this_property": ["HSE06 single point with band energies (40 atoms, 4 k-points, bands at 3 k-points): 32 s on 32 vCPUs (AMD EPYC).", "r²SCAN+rVV10 single point with independent-particle optics (40 atoms, 12 k-points, 479 bands, k·p interpolation between the k-points): 1.8 min on 16 vCPUs (AMD EPYC).", "r²SCAN+rVV10 single point with independent-particle optics (40 atoms, 12 k-points, 1 k-point for the optics, 170 empty bands): 86 s on 16 vCPUs (AMD EPYC).", "Together these used 69 vCPU-minutes."]}}